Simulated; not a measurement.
{"formula": "GaSiTe3", "space_group": "P-31m", "property": "electronic permittivity and Born charges", "method": {"name": "HSE06 perturbation theory, with the ions held, on the structure from r²SCAN+rVV10", "program": "dft", "known_error": "In our tests of HSE06 on 19 crystals without moments, the electronic permittivity was typically 2% from the measured one, and at worst 35% too low."}, "notes": ["The structure's stability wasn't tested in HSE06.", "The remaining notes are on the crystal's structure and ground state.", "The ground state's two gaps alone don't show whether spin–orbit coupling has inverted the bands.", "With spin–orbit coupling a gap in r²SCAN+rVV10 is usually too narrow, unless the bands are inverted, so it needn't be nearer the real one than the gap without."], "caution": "Some of these results are doubtful; see the notes after them.", "values": {"electronic_permittivity": null, "refractive_index": null, "principal_refractive_indices": null, "birefringence": null, "reflectance_below_the_gap": null, "electronic_polarisability_Å3_per_formula_unit": null, "electronic_permittivity_tensor": null, "born_charges_e": null}, "structure": {"cell": {"a": 6.887, "c": 7.111}, "sites": [["Ga", "2c", "1/3", "2/3", 0], ["Si", "2e", 0, 0, 0.1615], ["Te", "6k", 0.3515, 0, 0.2524]], "relaxed_in": "r²SCAN+rVV10", "starting_structure": "a calculated one from the Alexandria database"}, "ground_state": {"method": "r²SCAN+rVV10", "program": "dft", "energy_above_hull_meV_per_atom": 51, "magnetic_order": "none"}, "notes_on_the_results": {"notes": ["The numbers that follow are only as calculated, and are too unsure to count as results. The response to a field didn't converge with the k-points of our usual mesh, and no finer one was run. The DFT code puts the error of ε∞ at 1.1.", "Electronic permittivity ε∞, with the ions held: 13.68 in the plane of a and b and 8.13 along c, with a mean of 11.83. Well below the gap and above the vibrations, the mean gives a refractive index of 3.440, and the birefringence is 0.847, with the lower index for a field along c.", "Born charges in e, as means over directions: Ga +3.90 (principal values +2.22, +4.74 and +4.74), Si +1.44 (principal values +0.19, +2.07 and +2.07), Te −1.78 (principal values −2.56, −2.04 and −0.74).", "Where the gap without exact exchange is narrow or closed, as it is here, HSE06's electronic permittivity can be far off.", "Spin–orbit coupling more than halves the gap in r²SCAN+rVV10, so these values, which leave it out, may be far off.", "The remaining notes are on the crystal's structure and ground state.", "In r²SCAN+rVV10, a gap as narrow as this crystal's is often half the real one, or less."]}, "run_times": {"this_property": ["HSE06 single point (10 atoms, 48 k-points): 11 s on 16 vCPUs (AMD EPYC).", "HSE06 DFPT permittivity and Born charges with their ground state (10 atoms, 48 k-points, 6×6×6 k-mesh for the field's response in a reduced basis, 2×2×2 k-mesh for the exact exchange in that response): 19 min on 32 vCPUs (Intel Xeon).", "Together these used 10 vCPU-hours."]}}